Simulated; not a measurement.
{"formula": "MgAg", "space_group": "Pm-3m", "property": "the elastic constants, and the bulk, shear and Young's moduli", "method": {"name": "small strains, starting from the crystal as relaxed in PBE", "program": "our DFT code", "run_in": "PBE", "as_run": ["Our DFT code strained the relaxed crystal, in PBE."], "in_general": "The cell is strained slightly along each independent direction, its atoms are relaxed, and the elastic constants are read from the stresses, in the ground state's own method and magnetic order. The moduli are Hill's means for a dense polycrystal at 0 K. They say how a perfect crystal gives at first, and nothing of when it yields or breaks. Our DFT code, VASP or ABINIT gives the forces and stresses, and our own scripts fit the constants to them. Outside our DFT code they also relax the atoms, and they correct VASP's stress for its cutoff."}, "notes": ["Our DFT code strained the relaxed crystal, in PBE."], "caution": "Some of these results are doubtful; see the notes after them.", "values": {"bulk_modulus_in_GPa": 64, "shear_modulus_in_GPa": 28, "Young's_modulus_in_GPa": 74}, "structure": {"cell": {"a": 3.335}, "sites": [["Mg", "1a", 0, 0, 0], ["Ag", "1b", 0.5, 0.5, 0.5]], "relaxed_in": "PBE", "starting_structure": "a measured one from the Crystallography Open Database"}, "notes_on_the_results": {"notes": ["Elastic constants in GPa (atoms relaxed under strains of about 2%): C₁₁ = 80.7, C₁₂ = 56.0, C₄₄ = 48.6.", "A polycrystal, by Hill's mean: bulk modulus 64.2 GPa, shear modulus 28.3 GPa, Young's modulus 74.0 GPa, Poisson's ratio 0.31. The crystal is so anisotropic that the mean is only a rough guide, since Reuss's and Voigt's bounds put the shear modulus between 22.4 and 34.1 GPa."]}, "run_times": {"this_calculation": ["Our DFT code, PBE relaxation in a fixed cell for the elastic constants, 2 runs (2 atoms, 24×24×24 k-mesh, 1 step): 5 s each on 16 vCPUs (AMD EPYC)."]}}